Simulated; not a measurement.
{"formula": "BeAl2S4", "space_group": "I-42m", "property": "relaxed structure and formation energy", "method": {"name": "r²SCAN", "program": "dft", "known_error": "On compounds other than oxides and halides in our tests, it missed measured formation enthalpies by 0.06 eV per atom and volumes by 1.6% on average. Its competing phases and elements may have used any of our builds. Put on one zero, their energies agreed within 0.13 meV per atom in nine of ten, but about one magnetic run in fifty ended in another state."}, "notes": ["A learned potential took the relaxation's first steps, and DFT finished it. No distortion of lower symmetry was looked for, except any that an order of spins or orbitals brings, so the crystal may be unstable against one.", "The hull is built from a list of measured and predicted phases of these elements, in the same method. Most of those were relaxed by a learned potential and then loosely by DFT, which in a few left the potential's cell as it was.", "The formation energy is relative to hcp Be, fcc Al and orthorhombic S₈.", "The gap in r²SCAN is typically 20 to 30% too narrow, by our tests."], "values": {"formation_energy_eV_per_atom": -1.249, "energy_above_hull_meV_per_atom": 0, "cohesive_energy_eV_per_atom": 4.51, "band_gap_eV": 3.44, "gap_is_direct": true, "least_direct_gap_eV": 3.44, "density_g_per_cm3": 2.36, "volume_Å3_per_atom": 19.23, "magnetic_order": "none", "dimensions_of_bonding": 3, "is_polar": false, "nearest_neighbours_Å": {"Be–S": 2.12, "Al–S": 2.27}, "neighbours": {"Be": "4 S at 2.12 Å [BeS₄ tetrahedron]", "Al": "4 S at 2.27 Å [AlS₄ tetrahedron]", "S": "1 Be at 2.12 Å and 2 Al at 2.27 Å"}, "shortest_distances_of_other_pairs_Å": {"Be–Al": 3.61, "Al–Al": 3.65}, "lowest_mixture_of_other_formulas": [{"formula": "Al2S3", "space_group": "I4_1/amd", "share_of_atoms": 0.714, "formation_energy_eV_per_atom": -1.244, "structure_is_from": "the Materials Project"}, {"formula": "BeS", "space_group": "F-43m", "share_of_atoms": 0.286, "formation_energy_eV_per_atom": -1.222, "structure_is_from": "the Materials Project"}], "energy_above_that_mixture_meV_per_atom": -12}, "structure": {"cell": {"a": 5.167, "c": 10.083}, "sites": [["Be", "2a", 0, 0, 0], ["Al", "4d", 0, 0.5, 0.25], ["S", "8i", 0.2407, 0.2407, 0.1173]], "relaxed_in": "r²SCAN", "before_relaxation": {"source": "a calculated one, made by putting other elements into a structure from the Materials Project or the Crystallography Open Database and relaxing it with the learned potential PET-OMat", "space_group": "I-42m", "cell": {"a": 5.194, "c": 10.113}, "sites": [["Be", "2a", 0, 0, 0], ["Al", "4d", 0, 0.5, 0.25], ["S", "8i", 0.2407, 0.2407, 0.1165]]}}, "notes_on_the_results": {"notes": ["Through its 4 S, Be shares corners with 8 Al. Through its 4 S, Al shares corners with 4 Be and 4 Al (Al–S–Al 107°).", "Only estimates put some other structures of this formula higher, so one may still be lower. They rest partly on a stored DFT result in the DFT code's r²SCAN+rVV10, shifted by a fit to the scale of the DFT code's r²SCAN, and partly on a structure that a learned potential relaxed, and DFT didn't. The nearest are in space groups Fd-3m and Pnma, and are estimated to lie about 20 and 100 meV per atom higher.", "The relaxed crystal is itself among the listed phases, one from OQMD.", "No moments survive from a start with parallel spins.", "The band gap is direct, at Γ."]}, "run_times": {"relaxation_and_ground_state": ["r²SCAN single point, 2 runs (7 atoms): 5 s (288 k-points) and 9 s (75 k-points, spin-polarised) on 4 vCPUs (Intel Xeon).", "r²SCAN relaxation (7 atoms, 75 k-points, 5 steps): 5 s on 4 vCPUs (AMD EPYC).", "r²SCAN single point with band energies, 2 runs (7 atoms, 75 k-points): 5 s (bands at 11 k-points) and 8 s (bands at 56 k-points) on 4 vCPUs.", "Together these used 2.1 vCPU-minutes."]}}